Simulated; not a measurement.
{"material": "amorphous Dy₀.₇Zr₀.₃O₁.₄₁N₀.₁₆ on InSb", "family": "amorphous insulators on silicon, germanium and other cubic channels", "design": {"channel": "InSb", "host": "Dy", "guest": "Zr", "share": 0.3, "nitrogen": 0.1}, "what": "one periodic stack of amorphous Dy₀.₇Zr₀.₃O₁.₄₁N₀.₁₆ and InSb(001), with two interfaces", "formula": "Dy47In48Zr20N11O106Sb40", "method": "A stack is periodic, with two abrupt interfaces on InSb(001), and has no native oxide, interlayer, hydrogen or fixed charge. Both of the channel's faces end in In. The insulator has just enough extra anions to take the electrons of the faces' cut bonds. The insulator was melted and quenched between the faces by the learned potential PET-MAD, with every mass set to 25 u, under restraints that keep the channel whole, its back bonds free of anions, the anions apart and the film unpolarised. Then r²SCAN relaxed it for up to about eight steps at one k-point, with the channel's inner planes held, and lined up the two sides by the potentials at their atoms. The insulator's edges are medians over 6 cells of the glass alone, which PET-MAD quenched and r²SCAN relaxed. They are from PBE0 with 1/ε∞ of exact exchange, in one snapshot of PET-MAD's zero-point and 300 K vibrations. The channel's edges are HSE06's at r²SCAN's lattice, with the valence edge raised as spin–orbit coupling raises r²SCAN's. The code is our DFT code, but for the channel's lattice and spin–orbit shift and the glass's ε∞, which are VASP's.", "check_against_measurements": {"summary": "This method failed its check, against internal photoemission from one group on 12 channels and photoemission from seven groups on silicon. Between channels, a change in the insulator's conduction edge over the channel's valence edge was 0.68 eV off (root mean square), where 0.5 was allowed and predicting no change gives 0.70. A change of insulator was 0.69 eV off for electrons, against 0.64, and 0.87 for holes, against 0.92. Without silica, both were about twice as far off as predicting no change. Against internal photoemission, the conduction edges of insulators other than silica lay 0.5 eV too low on silicon, on average, and 0.5 eV too high on germanium. Barriers for holes were 0.7 eV too high on average, and Al₂O₃'s and HfO₂'s on silicon 0.9 to 2.3 eV too high. Nine of the alloy channels weren't compared, SiGe among them. The channel's gap, which the barrier for electrons subtracts, is unchecked, as are the density, the permittivity and the bonds.", "properties": {}}, "known_limit": "Where our DFT code holds a lanthanide's 4f shell in the core, it uses pslibrary's PAW files with an added f projector. That projector was set by agreement with VASP, so a repeat in VASP isn't wholly independent.", "caveats": ["The potential feels no long-range field, and it sets where the ions near the interface end up, and so the interface's dipole. Melting eight pairs again in r²SCAN moved their mean barriers by up to 0.7 eV, and the standard errors leave that out.", "A stack has a gap if r²SCAN gives it over 0.3 eV at its one k-point. The others are averaged in, and the mean is unsound if they are the majority.", "The learned potential treated Dy as Y. DFT has Dy with its 4f shell in the core, so the edges leave out any 4f levels.", "By our own rule, a cell is partly crystallised if its cations' strongest Bragg peak is over half a perfect crystal's. Glassy ones have 0.15 to 0.4 of it, and some lie between.", "The hybrid's gaps of these glasses can miss those of real films by about 2 eV either way. Silica's is 9.9 eV against a measured 8.9 (Afanas'ev and Stesmans, 2000)."], "caution": "Some of these results are doubtful; see the notes after them.", "this_stack": {"electron_barrier_ev": 2.565, "hole_barrier_ev": 2.043, "r2scan_gap_at_one_k_point_ev": 1.008}, "mean_of_all_stacks": {"electron_barrier_ev": 2.885, "hole_barrier_ev": 1.721, "percent_with_a_gap": 80.0}, "partly_crystallised": false, "strongest_bragg_peak_of_the_cations": 0.277, "mean_atom_of_the_channel_faces": {"bonds_to_insulator_anions": 2.062, "bonds_to_insulator_cations": 0.188, "bonds_along_the_face": 0.0, "share_with_under_four_bonds": 0.062}, "largest_force_left_ev_angstrom": 0.215, "quench_ps": 13.8, "structure_from_learned_potential": {"lattice_angstrom": [[13.113, 0.0, 0.0], [0.0, 13.113, 0.0], [0.0, 0.0, 34.232]], "sites_fractional": [["In", 0.0139, 0.0229, 0.4726], ["In", 0.2076, 0.2295, 0.4822], ["In", 0.0001, 0.5108, 0.4842], ["In", 0.2623, 0.7666, 0.4872], ["In", 0.446, 0.9904, 0.4831], ["In", 0.7666, 0.2608, 0.4879], ["In", 0.5047, 0.5241, 0.4737], ["In", 0.7235, 0.7348, 0.4806], ["Sb", 0.1091, 0.3745, 0.4336], ["Sb", 0.364, 0.1378, 0.4334], ["Sb", 0.1316, 0.8728, 0.4308], ["Sb", 0.3634, 0.6333, 0.4294], ["Sb", 0.635, 0.3797, 0.4358], ["Sb", 0.8655, 0.1312, 0.4314], ["Sb", 0.6041, 0.8768, 0.4356], ["Sb", 0.8728, 0.6314, 0.4332], ["In", 0.9952, 0.248, 0.3823], ["In", 0.2528, 0.0003, 0.3834], ["In", 0.0008, 0.7519, 0.3834], ["In", 0.2447, 0.4954, 0.3839], ["In", 0.5058, 0.2564, 0.3853], ["In", 0.741, 0.9933, 0.3851], ["In", 0.4991, 0.7491, 0.3823], ["In", 0.7533, 0.5031, 0.3838], ["Sb", 0.125, 0.125, 0.3352], ["Sb", 0.375, 0.375, 0.3352], ["Sb", 0.125, 0.625, 0.3352], ["Sb", 0.375, 0.875, 0.3352], ["Sb", 0.625, 0.125, 0.3352], ["Sb", 0.875, 0.375, 0.3352], ["Sb", 0.625, 0.625, 0.3352], ["Sb", 0.875, 0.875, 0.3352], ["In", 0.0, 0.0, 0.2873], ["In", 0.25, 0.25, 0.2873], ["In", 0.0, 0.5, 0.2873], ["In", 0.25, 0.75, 0.2873], ["In", 0.5, 0.0, 0.2873], ["In", 0.75, 0.25, 0.2873], ["In", 0.5, 0.5, 0.2873], ["In", 0.75, 0.75, 0.2873], ["Sb", 0.125, 0.375, 0.2394], ["Sb", 0.375, 0.125, 0.2394], ["Sb", 0.125, 0.875, 0.2394], ["Sb", 0.375, 0.625, 0.2394], ["Sb", 0.625, 0.375, 0.2394], ["Sb", 0.875, 0.125, 0.2394], ["Sb", 0.625, 0.875, 0.2394], ["Sb", 0.875, 0.625, 0.2394], ["In", 0.0, 0.25, 0.1915], ["In", 0.25, 0.0, 0.1915], ["In", 0.0, 0.75, 0.1915], ["In", 0.25, 0.5, 0.1915], ["In", 0.5, 0.25, 0.1915], ["In", 0.75, 0.0, 0.1915], ["In", 0.5, 0.75, 0.1915], ["In", 0.75, 0.5, 0.1915], ["Sb", 0.125, 0.125, 0.1436], ["Sb", 0.375, 0.375, 0.1436], ["Sb", 0.125, 0.625, 0.1436], ["Sb", 0.375, 0.875, 0.1436], ["Sb", 0.625, 0.125, 0.1436], ["Sb", 0.875, 0.375, 0.1436], ["Sb", 0.625, 0.625, 0.1436], ["Sb", 0.875, 0.875, 0.1436], ["In", 0.0008, 0.0045, 0.0939], ["In", 0.2449, 0.2559, 0.0938], ["In", 0.0033, 0.5016, 0.0936], ["In", 0.2489, 0.7483, 0.0946], ["In", 0.501, 0.0005, 0.097], ["In", 0.7503, 0.2495, 0.0933], ["In", 0.5039, 0.4998, 0.0948], ["In", 0.7475, 0.7482, 0.0946], ["Sb", 0.1536, 0.4057, 0.0423], ["Sb", 0.38, 0.1267, 0.0499], ["Sb", 0.1166, 0.8662, 0.0465], ["Sb", 0.3984, 0.6428, 0.0474], ["Sb", 0.6267, 0.3773, 0.0426], ["Sb", 0.8926, 0.1499, 0.0423], ["Sb", 0.6332, 0.8893, 0.0482], ["Sb", 0.8586, 0.6099, 0.0465], ["In", 0.989, 0.3299, 0.9982], ["In", 0.2746, 0.9729, 0.0081], ["In", 0.9545, 0.7626, 0.0032], ["In", 0.3251, 0.5153, 0.9883], ["In", 0.5057, 0.2422, 0.9979], ["In", 0.8028, 0.9764, 0.0083], ["In", 0.5106, 0.7803, 0.995], ["In", 0.7545, 0.4823, 0.9862], ["N", 0.4279, 0.4892, 0.9374], ["Zr", 0.227, 0.118, 0.8477], ["Dy", 0.9746, 0.7645, 0.7309], ["O", 0.7328, 0.5938, 0.5888], ["O", 0.6479, 0.6632, 0.8904], ["O", 0.4985, 0.1972, 0.8126], ["O", 0.402, 0.1849, 0.6845], ["O", 0.6349, 0.2231, 0.6849], ["Dy", 0.8697, 0.3115, 0.8203], ["Dy", 0.8652, 0.9992, 0.6462], ["Dy", 0.2654, 0.733, 0.5907], ["O", 0.6416, 0.6745, 0.9718], ["O", 0.3048, 0.6363, 0.7267], ["O", 0.6018, 0.5004, 0.8253], ["Zr", 0.4799, 0.7372, 0.6341], ["O", 0.167, 0.8663, 0.5962], ["O", 0.1214, 0.548, 0.523], ["O", 0.2342, 0.6017, 0.9504], ["O", 0.8454, 0.1506, 0.6046], ["Zr", 0.0348, 0.8089, 0.6305], ["O", 0.9649, 0.6657, 0.9512], ["O", 0.4422, 0.3442, 0.6065], ["O", 0.1428, 0.1471, 0.8958], ["O", 0.7601, 0.637, 0.7007], ["O", 0.4729, 0.7379, 0.936], ["O", 0.3594, 0.051, 0.8263], ["Dy", 0.7192, 0.0876, 0.5649], ["N", 0.3243, 0.6749, 0.5332], ["Dy", 0.3977, 0.9938, 0.6872], ["Dy", 0.0187, 0.6023, 0.5708], ["O", 0.7681, 0.857, 0.8882], ["Zr", 0.4144, 0.4748, 0.6376], ["O", 0.5321, 0.5605, 0.6112], ["Dy", 0.7776, 0.7427, 0.9336], ["O", 0.239, 0.4291, 0.5956], ["O", 0.9581, 0.1152, 0.7577], ["Dy", 0.6037, 0.3531, 0.7275], ["O", 0.8908, 0.4693, 0.8453], ["Zr", 0.2815, 0.2599, 0.7006], ["N", 0.2137, 0.959, 0.8727], ["O", 0.2165, 0.2416, 0.6479], ["Zr", 0.1285, 0.9853, 0.9193], ["Zr", 0.5735, 0.348, 0.8269], ["O", 0.0058, 0.302, 0.8574], ["Zr", 0.5977, 0.5656, 0.5583], ["O", 0.4202, 0.388, 0.8447], ["O", 0.4808, 0.0356, 0.6352], ["O", 0.4662, 0.4733, 0.5314], ["O", 0.4365, 0.7513, 0.8117], ["Dy", 0.4714, 0.7889, 0.534], ["O", 0.4458, 0.9098, 0.8783], ["O", 0.723, 0.3391, 0.8594], ["Dy", 0.3393, 0.8411, 0.9229], ["O", 0.8222, 0.139, 0.8306], ["Zr", 0.8802, 0.9794, 0.7722], ["Zr", 0.443, 0.0685, 0.7756], ["Dy", 0.0756, 0.9023, 0.8288], ["Dy", 0.772, 0.261, 0.6443], ["O", 0.0559, 0.7797, 0.8712], ["O", 0.4414, 0.1738, 0.5716], ["O", 0.592, 0.6446, 0.5038], ["O", 0.8629, 0.06, 0.5314], ["N", 0.8531, 0.8609, 0.9743], ["O", 0.9003, 0.5427, 0.5298], ["O", 0.1933, 0.8045, 0.8046], ["N", 0.3265, 0.9078, 0.5155], ["Dy", 0.2909, 0.257, 0.5845], ["O", 0.9318, 0.3892, 0.7636], ["Zr", 0.5564, 0.5974, 0.931], ["O", 0.7116, 0.9548, 0.6801], ["O", 0.263, 0.7161, 0.8863], ["O", 0.7793, 0.7979, 0.5307], ["O", 0.7694, 0.4306, 0.6443], ["O", 0.2136, 0.0611, 0.9618], ["O", 0.2528, 0.0779, 0.5852], ["Zr", 0.6797, 0.1317, 0.81], ["Dy", 0.9027, 0.9025, 0.5519], ["O", 0.53, 0.959, 0.5354], ["Zr", 0.3588, 0.3015, 0.7938], ["Dy", 0.9849, 0.1999, 0.9054], ["O", 0.8202, 0.139, 0.688], ["Zr", 0.6867, 0.2327, 0.907], ["O", 0.564, 0.0113, 0.8105], ["N", 0.8145, 0.843, 0.7506], ["O", 0.8227, 0.1658, 0.916], ["O", 0.8964, 0.9286, 0.8272], ["O", 0.1743, 0.8557, 0.9467], ["Dy", 0.8247, 0.4479, 0.5722], ["Dy", 0.1468, 0.4059, 0.8527], ["O", 0.3483, 0.1836, 0.8907], ["Zr", 0.749, 0.7972, 0.6937], ["O", 0.8469, 0.6448, 0.8859], ["O", 0.1218, 0.6685, 0.6161], ["O", 0.9291, 0.3256, 0.6777], ["O", 0.6529, 0.1045, 0.8739], ["N", 0.4805, 0.3845, 0.7714], ["Dy", 0.4787, 0.0855, 0.8701], ["Dy", 0.6605, 0.5542, 0.6552], ["O", 0.1039, 0.1235, 0.5106], ["O", 0.4987, 0.6035, 0.7594], ["Dy", 0.5433, 0.7718, 0.8627], ["O", 0.0951, 0.7605, 0.6851], ["O", 0.7893, 0.6107, 0.8043], ["N", 0.8901, 0.8238, 0.6672], ["Zr", 0.3094, 0.5665, 0.8993], ["O", 0.4325, 0.8242, 0.6802], ["O", 0.2746, 0.5433, 0.8398], ["O", 0.229, 0.2714, 0.827], ["O", 0.9988, 0.9624, 0.609], ["O", 0.1482, 0.0533, 0.8035], ["O", 0.1135, 0.4778, 0.6865], ["Dy", 0.1406, 0.0893, 0.6354], ["O", 0.096, 0.5551, 0.8866], ["O", 0.5765, 0.7297, 0.5757], ["O", 0.4086, 0.83, 0.5947], ["O", 0.7201, 0.4628, 0.7339], ["O", 0.0175, 0.0807, 0.6802], ["Dy", 0.145, 0.6636, 0.8325], ["O", 0.0701, 0.2666, 0.9525], ["O", 0.2323, 0.0395, 0.6893], ["Dy", 0.6678, 0.6179, 0.7592], ["Dy", 0.4275, 0.7512, 0.7418], ["Dy", 0.1972, 0.6263, 0.6772], ["O", 0.6512, 0.1938, 0.5199], ["O", 0.5317, 0.0463, 0.7264], ["Dy", 0.2773, 0.4913, 0.5378], ["O", 0.456, 0.6145, 0.8775], ["O", 0.0894, 0.5043, 0.8008], ["O", 0.2732, 0.3192, 0.5253], ["Dy", 0.1233, 0.0488, 0.7407], ["Dy", 0.7371, 0.7656, 0.593], ["O", 0.3218, 0.402, 0.6792], ["O", 0.8936, 0.4203, 0.961], ["O", 0.9557, 0.5859, 0.7354], ["Dy", 0.1145, 0.7125, 0.9251], ["O", 0.6477, 0.2241, 0.6005], ["Dy", 0.4151, 0.009, 0.5788], ["O", 0.3827, 0.2793, 0.9609], ["O", 0.6411, 0.7369, 0.6492], ["O", 0.6051, 0.7719, 0.7335], ["Dy", 0.5512, 0.3016, 0.5518], ["Dy", 0.7336, 0.5263, 0.8634], ["O", 0.3847, 0.9283, 0.7601], ["Dy", 0.1772, 0.9691, 0.5445], ["Dy", 0.1017, 0.4119, 0.7443], ["Dy", 0.8638, 0.4734, 0.7031], ["O", 0.0761, 0.226, 0.5979], ["O", 0.9412, 0.7532, 0.5873], ["N", 0.5218, 0.4675, 0.6826], ["Zr", 0.41, 0.3433, 0.9066], ["N", 0.3522, 0.6362, 0.6372], ["O", 0.5437, 0.2812, 0.8839], ["O", 0.664, 0.4275, 0.5511], ["O", 0.3368, 0.176, 0.7577], ["O", 0.6665, 0.7819, 0.8191], ["O", 0.2617, 0.3951, 0.9014], ["Dy", 0.832, 0.7627, 0.8363], ["O", 0.9791, 0.466, 0.6021], ["N", 0.7315, 0.0468, 0.7633], ["Dy", 0.9603, 0.1837, 0.5562], ["O", 0.0244, 0.916, 0.7576], ["O", 0.8654, 0.3072, 0.5336], ["O", 0.038, 0.9154, 0.5171], ["O", 0.1152, 0.2413, 0.7229], ["Dy", 0.4392, 0.5594, 0.8186], ["O", 0.6778, 0.2736, 0.7857], ["O", 0.6854, 0.4893, 0.9298], ["Dy", 0.394, 0.4912, 0.7289], ["Dy", 0.8251, 0.0116, 0.8813], ["Dy", 0.2308, 0.2175, 0.9436], ["Zr", 0.9359, 0.5531, 0.7937], ["Zr", 0.9618, 0.199, 0.7088], ["Dy", 0.6458, 0.8883, 0.7741], ["Dy", 0.9476, 0.5315, 0.9117], ["Dy", 0.5085, 0.2018, 0.637], ["O", 0.7719, 0.94, 0.595], ["Zr", 0.6793, 0.0797, 0.7087], ["O", 0.9849, 0.0226, 0.8994], ["O", 0.2694, 0.3762, 0.7528], ["O", 0.9828, 0.6992, 0.8018], ["O", 0.3881, 0.8888, 0.9811], ["Dy", 0.098, 0.3784, 0.6312], ["O", 0.6136, 0.209, 0.9555], ["Dy", 0.3293, 0.8795, 0.8244]]}, "structure_after_r2scan": {"lattice_angstrom": [[13.113, 0.0, 0.0], [0.0, 13.113, 0.0], [0.0, 0.0, 34.232]], "sites_fractional": [["In", 0.9936, 0.0234, 0.4792], ["In", 0.2007, 0.2265, 0.4829], ["In", 0.9992, 0.5075, 0.4841], ["In", 0.2627, 0.7645, 0.4872], ["In", 0.4528, 0.9851, 0.4842], ["In", 0.7631, 0.2594, 0.4899], ["In", 0.5004, 0.521, 0.4739], ["In", 0.7198, 0.7263, 0.4812], ["Sb", 0.1055, 0.3705, 0.4331], ["Sb", 0.3623, 0.1335, 0.4359], ["Sb", 0.1248, 0.8777, 0.434], ["Sb", 0.3613, 0.6317, 0.4291], ["Sb", 0.6339, 0.3795, 0.4366], ["Sb", 0.8602, 0.1319, 0.4316], ["Sb", 0.6052, 0.8729, 0.436], ["Sb", 0.8736, 0.6307, 0.4336], ["In", 0.992, 0.2443, 0.3821], ["In", 0.25, 0.9975, 0.3848], ["In", 0.0024, 0.7544, 0.3845], ["In", 0.2428, 0.4932, 0.384], ["In", 0.503, 0.2537, 0.3868], ["In", 0.7398, 0.9919, 0.3852], ["In", 0.4978, 0.7476, 0.3824], ["In", 0.7531, 0.5023, 0.3843], ["Sb", 0.125, 0.125, 0.3352], ["Sb", 0.375, 0.375, 0.3352], ["Sb", 0.125, 0.625, 0.3352], ["Sb", 0.375, 0.875, 0.3352], ["Sb", 0.625, 0.125, 0.3352], ["Sb", 0.875, 0.375, 0.3352], ["Sb", 0.625, 0.625, 0.3352], ["Sb", 0.875, 0.875, 0.3352], ["In", 0.0, 0.0, 0.2873], ["In", 0.25, 0.25, 0.2873], ["In", 0.0, 0.5, 0.2873], ["In", 0.25, 0.75, 0.2873], ["In", 0.5, 0.0, 0.2873], ["In", 0.75, 0.25, 0.2873], ["In", 0.5, 0.5, 0.2873], ["In", 0.75, 0.75, 0.2873], ["Sb", 0.125, 0.375, 0.2394], ["Sb", 0.375, 0.125, 0.2394], ["Sb", 0.125, 0.875, 0.2394], ["Sb", 0.375, 0.625, 0.2394], ["Sb", 0.625, 0.375, 0.2394], ["Sb", 0.875, 0.125, 0.2394], ["Sb", 0.625, 0.875, 0.2394], ["Sb", 0.875, 0.625, 0.2394], ["In", 0.0, 0.25, 0.1915], ["In", 0.25, 0.0, 0.1915], ["In", 0.0, 0.75, 0.1915], ["In", 0.25, 0.5, 0.1915], ["In", 0.5, 0.25, 0.1915], ["In", 0.75, 0.0, 0.1915], ["In", 0.5, 0.75, 0.1915], ["In", 0.75, 0.5, 0.1915], ["Sb", 0.125, 0.125, 0.1436], ["Sb", 0.375, 0.375, 0.1436], ["Sb", 0.125, 0.625, 0.1436], ["Sb", 0.375, 0.875, 0.1436], ["Sb", 0.625, 0.125, 0.1436], ["Sb", 0.875, 0.375, 0.1436], ["Sb", 0.625, 0.625, 0.1436], ["Sb", 0.875, 0.875, 0.1436], ["In", 0.0027, 0.0017, 0.0937], ["In", 0.2479, 0.2521, 0.093], ["In", 0.0043, 0.5001, 0.0937], ["In", 0.2508, 0.7453, 0.0945], ["In", 0.5022, 0.9988, 0.0966], ["In", 0.7513, 0.2471, 0.0931], ["In", 0.5054, 0.498, 0.0943], ["In", 0.7483, 0.7461, 0.0942], ["Sb", 0.1533, 0.4022, 0.0423], ["Sb", 0.3756, 0.1157, 0.0482], ["Sb", 0.1128, 0.8569, 0.0465], ["Sb", 0.3968, 0.6366, 0.0464], ["Sb", 0.623, 0.3686, 0.0423], ["Sb", 0.8909, 0.1428, 0.042], ["Sb", 0.6302, 0.883, 0.0469], ["Sb", 0.8531, 0.599, 0.0467], ["In", 0.9902, 0.3195, 0.9983], ["In", 0.2707, 0.958, 0.0066], ["In", 0.9518, 0.7493, 0.0032], ["In", 0.325, 0.502, 0.9881], ["In", 0.5033, 0.2309, 0.9968], ["In", 0.8034, 0.9658, 0.0081], ["In", 0.51, 0.7692, 0.993], ["In", 0.7523, 0.4666, 0.9854], ["N", 0.4264, 0.4754, 0.9375], ["Zr", 0.2202, 0.1009, 0.8458], ["Dy", 0.965, 0.7435, 0.7324], ["O", 0.7291, 0.5788, 0.5892], ["O", 0.6458, 0.6505, 0.8893], ["O", 0.4777, 0.1872, 0.8107], ["O", 0.4325, 0.248, 0.6941], ["O", 0.6347, 0.2042, 0.6825], ["Dy", 0.8704, 0.2998, 0.822], ["Dy", 0.8545, 0.9792, 0.6454], ["Dy", 0.2612, 0.7379, 0.5908], ["O", 0.6369, 0.6648, 0.9711], ["O", 0.2965, 0.6254, 0.7252], ["O", 0.5981, 0.4875, 0.823], ["Zr", 0.4786, 0.7143, 0.6316], ["O", 0.1765, 0.8827, 0.5977], ["O", 0.1215, 0.5403, 0.5231], ["O", 0.2341, 0.5896, 0.9507], ["O", 0.8398, 0.1321, 0.6047], ["Zr", 0.0177, 0.7906, 0.6328], ["O", 0.9605, 0.6538, 0.9506], ["O", 0.4386, 0.3352, 0.6051], ["O", 0.1387, 0.1321, 0.8948], ["O", 0.7552, 0.6172, 0.7026], ["O", 0.4716, 0.7279, 0.9336], ["O", 0.3522, 0.0364, 0.8233], ["Dy", 0.7174, 0.0739, 0.5636], ["N", 0.3204, 0.6748, 0.5341], ["Dy", 0.3955, 0.9536, 0.6882], ["Dy", 0.0192, 0.5855, 0.5718], ["O", 0.7727, 0.8444, 0.8892], ["Zr", 0.4025, 0.4654, 0.6365], ["O", 0.5271, 0.5489, 0.6114], ["Dy", 0.7775, 0.7286, 0.9329], ["O", 0.2334, 0.4178, 0.5962], ["O", 0.9632, 0.0964, 0.7532], ["Dy", 0.5766, 0.3298, 0.7233], ["O", 0.8875, 0.4572, 0.8473], ["Zr", 0.2842, 0.2576, 0.7002], ["N", 0.2092, 0.9446, 0.8712], ["O", 0.2531, 0.2072, 0.6463], ["Zr", 0.1251, 0.9717, 0.9182], ["Zr", 0.5651, 0.3353, 0.8241], ["O", 0.0041, 0.2909, 0.859], ["Zr", 0.5937, 0.5538, 0.5584], ["O", 0.4144, 0.3764, 0.8448], ["O", 0.4539, 0.0339, 0.6384], ["O", 0.4615, 0.4714, 0.5313], ["O", 0.4327, 0.7366, 0.8115], ["Dy", 0.4726, 0.783, 0.5348], ["O", 0.4399, 0.8983, 0.8761], ["O", 0.7183, 0.3247, 0.8565], ["Dy", 0.3353, 0.8297, 0.9212], ["O", 0.8221, 0.1273, 0.8277], ["Zr", 0.877, 0.9644, 0.7708], ["Zr", 0.4355, 0.0587, 0.7725], ["Dy", 0.0712, 0.8853, 0.8277], ["Dy", 0.7672, 0.2441, 0.6446], ["O", 0.0564, 0.7648, 0.8714], ["O", 0.44, 0.1634, 0.5711], ["O", 0.5895, 0.6379, 0.5041], ["O", 0.8694, 0.0472, 0.5311], ["N", 0.8512, 0.8479, 0.9748], ["O", 0.9007, 0.5268, 0.5309], ["O", 0.1901, 0.7892, 0.8039], ["N", 0.3311, 0.9043, 0.5156], ["Dy", 0.2918, 0.2467, 0.5825], ["O", 0.9224, 0.3812, 0.7664], ["Zr", 0.5542, 0.5848, 0.93], ["O", 0.7021, 0.9344, 0.6805], ["O", 0.261, 0.7017, 0.8864], ["O", 0.7748, 0.7835, 0.5319], ["O", 0.7639, 0.414, 0.6422], ["O", 0.213, 0.0468, 0.9604], ["O", 0.2517, 0.0772, 0.5789], ["Zr", 0.6789, 0.1189, 0.8079], ["Dy", 0.9008, 0.8843, 0.5531], ["O", 0.5329, 0.9532, 0.5377], ["Zr", 0.3507, 0.287, 0.7931], ["Dy", 0.9828, 0.1866, 0.9064], ["O", 0.8189, 0.1147, 0.6862], ["Zr", 0.6824, 0.2193, 0.9044], ["O", 0.5573, 0.0058, 0.8073], ["N", 0.8092, 0.8283, 0.7511], ["O", 0.8191, 0.1548, 0.9133], ["O", 0.8927, 0.9157, 0.8262], ["O", 0.1727, 0.843, 0.9464], ["Dy", 0.8207, 0.4362, 0.5742], ["Dy", 0.145, 0.3939, 0.8525], ["O", 0.3449, 0.1697, 0.8898], ["Zr", 0.7389, 0.7749, 0.6946], ["O", 0.8438, 0.6326, 0.885], ["O", 0.119, 0.6664, 0.6149], ["O", 0.9124, 0.3064, 0.6799], ["O", 0.65, 0.0905, 0.8711], ["N", 0.4689, 0.3772, 0.7727], ["Dy", 0.4743, 0.0738, 0.8664], ["Dy", 0.6543, 0.5347, 0.6566], ["O", 0.0966, 0.1216, 0.5129], ["O", 0.4888, 0.5872, 0.7591], ["Dy", 0.5358, 0.7575, 0.8629], ["O", 0.0839, 0.7429, 0.6862], ["O", 0.7817, 0.5955, 0.8039], ["N", 0.8785, 0.8006, 0.6664], ["Zr", 0.3075, 0.5517, 0.8996], ["O", 0.4346, 0.7951, 0.6806], ["O", 0.2696, 0.529, 0.8401], ["O", 0.2227, 0.257, 0.8266], ["O", 0.984, 0.9327, 0.6094], ["O", 0.1423, 0.0358, 0.8017], ["O", 0.0955, 0.4733, 0.686], ["Dy", 0.1568, 0.0627, 0.6346], ["O", 0.0936, 0.5422, 0.8875], ["O", 0.5745, 0.7157, 0.5764], ["O", 0.4119, 0.8213, 0.5958], ["O", 0.7011, 0.4404, 0.7283], ["O", 0.0263, 0.0555, 0.6776], ["Dy", 0.1413, 0.6494, 0.8328], ["O", 0.0695, 0.2525, 0.9532], ["O", 0.2369, 0.0086, 0.6895], ["Dy", 0.6581, 0.589, 0.7588], ["Dy", 0.423, 0.732, 0.7424], ["Dy", 0.1904, 0.6134, 0.6751], ["O", 0.6506, 0.1815, 0.5194], ["O", 0.5223, 0.0368, 0.7229], ["Dy", 0.276, 0.4867, 0.5396], ["O", 0.4547, 0.5976, 0.8771], ["O", 0.0852, 0.492, 0.8013], ["O", 0.2683, 0.318, 0.5245], ["Dy", 0.1204, 0.0184, 0.7383], ["Dy", 0.7378, 0.7478, 0.5945], ["O", 0.2951, 0.4075, 0.6766], ["O", 0.8933, 0.4098, 0.9616], ["O", 0.9477, 0.5685, 0.7368], ["Dy", 0.1128, 0.6979, 0.9254], ["O", 0.6394, 0.207, 0.6008], ["Dy", 0.4093, 0.0009, 0.5787], ["O", 0.3794, 0.2664, 0.9603], ["O", 0.638, 0.7155, 0.6499], ["O", 0.603, 0.7497, 0.7353], ["Dy", 0.5515, 0.2867, 0.5528], ["Dy", 0.7289, 0.5135, 0.8623], ["O", 0.3831, 0.912, 0.7582], ["Dy", 0.1792, 0.9658, 0.5408], ["Dy", 0.0926, 0.4035, 0.7425], ["Dy", 0.8536, 0.4541, 0.7049], ["O", 0.0739, 0.2088, 0.6063], ["O", 0.9309, 0.7317, 0.5879], ["N", 0.5074, 0.4609, 0.6822], ["Zr", 0.4073, 0.3273, 0.9052], ["N", 0.3442, 0.6244, 0.6335], ["O", 0.539, 0.2648, 0.8811], ["O", 0.6613, 0.4155, 0.5504], ["O", 0.3267, 0.164, 0.7535], ["O", 0.6627, 0.7815, 0.8224], ["O", 0.259, 0.3814, 0.9014], ["Dy", 0.8255, 0.7512, 0.8359], ["O", 0.981, 0.4488, 0.6031], ["N", 0.7278, 0.0309, 0.7621], ["Dy", 0.9594, 0.173, 0.5609], ["O", 0.0195, 0.8949, 0.7573], ["O", 0.8594, 0.2914, 0.5382], ["O", 0.0352, 0.9067, 0.5185], ["O", 0.11, 0.2445, 0.7129], ["Dy", 0.4328, 0.5422, 0.8181], ["O", 0.6578, 0.2545, 0.7819], ["O", 0.685, 0.4791, 0.9293], ["Dy", 0.3819, 0.4804, 0.7278], ["Dy", 0.8239, 0.9995, 0.8793], ["Dy", 0.2295, 0.2025, 0.9419], ["Zr", 0.9312, 0.5396, 0.7948], ["Zr", 0.9656, 0.1761, 0.7036], ["Dy", 0.6405, 0.8729, 0.7737], ["Dy", 0.9433, 0.518, 0.9107], ["Dy", 0.4982, 0.194, 0.6384], ["O", 0.7654, 0.926, 0.594], ["Zr", 0.6754, 0.0631, 0.7075], ["O", 0.9805, 0.0098, 0.8997], ["O", 0.26, 0.3643, 0.7515], ["O", 0.9783, 0.6867, 0.8021], ["O", 0.3853, 0.8755, 0.98], ["Dy", 0.0982, 0.3658, 0.6337], ["O", 0.6112, 0.2027, 0.9539], ["Dy", 0.3261, 0.8663, 0.8225]]}, "definitions": "The barrier for holes is the channel's valence edge less the insulator's, and that for electrons is the insulator's conduction edge less the channel's. By our own rule, the glass's valence edge passes over one filled level for every 20 anions, which in oxides usually puts it 0.2 to 0.7 eV under the highest, and with nitrogen can put it further. Its conduction edge passes over up to as many empty levels that are spread over fewer than ten atoms.", "notes_on_the_results": {"caveats": ["The channel has next to no gap in this calculation, and any that the real one has would lower the barrier for electrons."]}, "run_times": ["r²SCAN and HSE06 on the channel's crystal in our DFT code (8 atoms): 59 s on 16 vCPUs (AMD EPYC).", "melt, quench and vibrations of the glass with PET-MAD, 6 runs (103 atoms): 1,175 to 1,328 s each on 4 vCPUs (Intel Xeon).", "r²SCAN relaxation of the glass in our DFT code, 6 runs (103 atoms): 231 to 883 s each on 16 vCPUs (AMD EPYC, Intel Xeon).", "levels of the glass in our DFT code, once with HSE06 and twice with dielectric-dependent PBE0, 6 runs (103 atoms): 333 to 841 s each on 16 vCPUs (AMD EPYC, Intel Xeon).", "melt and quench of the insulator on the channel with PET-MAD, 10 runs (272 atoms): 705 to 1,383 s each on 16 vCPUs (AMD EPYC, Intel Xeon).", "r²SCAN relaxation of the stack in our DFT code, 10 runs (272 atoms): 564 to 2,180 s each on 16 vCPUs (Intel Xeon)."]}